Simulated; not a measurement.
{"formula": "Nb2WRh", "space_group": "P4/mmm", "property": "Bader charges", "method": {"name": "r²SCAN, with Bader's analysis of the density", "program": "our DFT code", "known_error": "In our tests on over 100 crystals, our DFT code's and VASP's mean charges of an element differed by 0.01 e in the median, and by about 0.3 e at most, in perchlorates, where our DFT code's match a calculation with all the electrons."}, "notes": ["A Bader charge is not an oxidation state: in a salt it's usually smaller, and in an alloy it also counts how the atoms share the space.", "Our own script averages the atoms' charges, and gives any maximum of the density on a bond between two like atoms of a non-metal or metalloid to those atoms.", "Electrons between the atoms, as in an electride, count as an atom's unless the density has a maximum there.", "The values leave out spin–orbit coupling."], "values": {"mean_charges_e": {"Nb": 0.94, "W": -0.69, "Rh": -1.2}, "mean_basin_volumes_Å3": {"Nb": 14.0, "W": 18.7, "Rh": 19.1}}, "structure": {"cell": {"a": 3.223, "c": 6.323}, "sites": [["Nb", "2g", 0, 0, 0.246], ["W", "1c", 0.5, 0.5, 0], ["Rh", "1d", 0.5, 0.5, 0.5]], "relaxed_in": "r²SCAN", "starting_structure": "a calculated one from the Alexandria database"}, "ground_state": {"method": "r²SCAN", "program": "our DFT code", "energy_above_hull_meV_per_atom": 62, "magnetic_order": "none"}, "run_times": {"this_property": ["Our DFT code, r²SCAN single point with Bader charges (4 atoms, 3,150 k-points): 20 s on 4 vCPUs (AMD EPYC)."]}}